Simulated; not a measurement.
{"property": "adsorption energy", "adsorbate": "Co(CO)3(NO)", "adsorbate_name": "tricarbonyl(nitrosyl)cobalt", "adsorbate_formula": "C3CoNO4", "surface": "bare Mo(110)", "series": ["Adsorption of compounds of Co on bare Mo(110), changing the ligands", "Adsorption of Co(CO)3(NO) on the close-packed faces of bare metals, changing the metal", "Adsorption of Co(CO)3(NO) on the metals, nitrides and oxides that meet in selective deposition, changing the surface"], "definition": "The energy of the slab with one adsorbate, less those of the relaxed clean slab and the free adsorbate, so that a negative one means binding. It has no zero-point, thermal or spin–orbit term.", "method": "Plane-wave PAW DFT, with a dipole correction and Gaussian smearing of 0.2 eV, extrapolated to none. r²SCAN+rVV10 relaxed the slabs at a cutoff of 570 eV with a Γ-centred 3×3 mesh. rev-vdW-DF2 and vdW-DF2 each relaxed the lowest structure and its references again, with no search of its own (so a looser form may be lower in it) and with the slab scaled to its own lattice, at 510 eV (570 for vdW-DF2). The free adsorbate is in a box, at Γ with 0.01 eV of smearing, relaxed from a conformer that the learned potential OrbMol chose. The DFT code's cutoffs are the middle of a smooth edge, and its single points have its search for lower electronic states. The slab's runs have no spin, and that with the adsorbate was tested for a magnetic state.", "slab": "The slab was cut from the bulk crystal, with 4 atomic layers. The lowest 2 are held at the bulk's places. Its cell has 64 Mo, and one adsorbate on one side, which is 0.89 per nm².", "search": "The learned potential PET-MAD with D3 and another learned potential proposed poses from 240 starts and 48 further moves. DFT took a few steps in 10 trials, and went on to relax 4. The search was for the whole molecule, and didn't look for its reactions, whose products may lie much lower. Starts were put in contact, so a barrier may lie between the gas and a structure here.", "known_errors": "Against 16 measured energies of NH₃ and small organic molecules on Cu, Ag, Au and Pt, r²SCAN+rVV10 failed our check. It missed them by 0.22 eV on average (31% of their mean), always binding too strongly, and changes between like cases by 0.22 eV (42%). The other methods' errors in the energies were 11% in rev-vdW-DF2, 34% in vdW-DF2 and 55% in RPBE (4 cases). None of those adsorbates had Co. Against the RPA on its own structures, on Cu, Ru, Mo and TiN, r²SCAN+rVV10 bound molecules more strongly by 0.42 eV on average (44%, in 38 cases), and atoms and radicals by 0.45 eV (12%, in 17). rev-vdW-DF2 did so by 21% and 13%. In 70 random cases, two searches that were at least as thorough as this one differed by over 0.05 eV in five (by up to 1.2 eV, or about 50%), and in a sixth only one of them found a minimum with the molecule whole. So a lower structure is missed in a few per cent or more. In 25 cases, 1.3 to 2 times the area moved the energy by 0.02 eV on average (1%), and 0.19 at most. On ten metallic faces two more held layers moved CO's and O's energies by 0.06 eV on average (2%), and by 0.13 at most.", "adsorption_energy_eV": {"r²SCAN+rVV10": -5.94, "rev-vdW-DF2": -5.39, "vdW-DF2": -3.12}, "agreement": "The 3 functionals agree on the sign. They span 2.82 eV, or 47% of r²SCAN+rVV10's value.", "log10_of_the_desorption_rate_per_s": {"about": "Only an estimate, which takes the binding energy for the barrier. Its prefactor of 1e16 per second is assumed, and could be off by two or three powers of ten. Each 0.1 eV of error in the energy is about another, and r²SCAN+rVV10 mostly binds too strongly, so the true rate is probably higher, and may lie outside the range. A reaction may come first.", "150 °C": {"r²SCAN+rVV10": -55, "range_over_the_functionals": [-55, -21]}, "300 °C": {"r²SCAN+rVV10": -36, "range_over_the_functionals": [-36, -11]}}, "in_r²SCAN+rVV10": {"geometry": {"about": "A bond here is a distance within 0.4 Å of the sum of two covalent radii, or 0.3 Å with H.", "binding": "Its Co is bonded to 3 Mo of the surface; its N is bonded to 3 Mo of the surface; 1 of its O is bonded to 1 Mo of the surface; 2 of its C are each bonded to 3 Mo of the surface; 2 of its O are each bonded to 2 Mo of the surface.", "bonds_to_the_surface": {"adsorbate Co (which had bonds to 3 C and 1 N) to surface Mo": {"ang": [2.56, 2.62, 2.62], "bond_index_ICOBI": [0.18, 0.24, 0.24]}, "adsorbate N (which had bonds to 1 Co and 1 O) to surface Mo": {"ang": [2.1, 2.17, 2.17], "bond_index_ICOBI": [0.4, 0.48, 0.48]}, "adsorbate O (which had bonds to 1 N) to surface Mo": {"ang": [2.06], "bond_index_ICOBI": [0.51]}, "adsorbate C (which had bonds to 1 Co and 1 O) to surface Mo": {"ang": [2.19, 2.2, 2.25, 2.25, 2.28, 2.28], "bond_index_ICOBI": [0.5, 0.49, 0.33, 0.33, 0.45, 0.45]}, "adsorbate O (which had bonds to 1 C) to surface Mo": {"ang": [2.18, 2.18, 2.28, 2.28], "bond_index_ICOBI": [0.31, 0.31, 0.29, 0.29]}}, "height_of_its_lowest_C_over_the_outermost_Mo_ang": 1.4, "its_most_changed_bonds_free_and_adsorbed_ang": {"Co–N": [[1.637, 1.885]], "N–O": [[1.151, 1.362]], "C–O": [[1.141, 1.325], [1.141, 1.325], [1.141, 1.142]]}, "largest_move_in_the_slab_but_for_H_ang": {"Mo": 0.23}, "shortest_distance_to_its_periodic_images_ang": 5.67}, "parts_of_the_energy_eV": {"straining_the_slab": 0.94, "straining_the_adsorbate": 5.71, "between_its_periodic_images_without_the_slab": 0.0, "joining_the_two_in_those_shapes": -12.59}, "rVV10's_term_within_the_whole_eV": -0.78, "bader_charges_e": {"net_on_the_adsorbate's_atoms": -3.31, "at_its_closest_bonds_before_and_after": {"adsorbate Co (which had bonds to 3 C and 1 N)": [0.78, 0.62], "adsorbate O (which had bonds to 1 N)": [-0.41, -0.6], "adsorbate N (which had bonds to 1 Co and 1 O)": [0.13, -0.73], "adsorbate C (which had bonds to 1 Co and 1 O)": [1.01, -0.06]}}, "dipole_of_the_free_adsorbate_debye": 0.54, "work_function_clean_and_covered_eV": [4.74, 5.23], "d_band_centre_of_the_clean_site_from_the_fermi_level_eV": {"Mo": -0.22}, "other_relaxed_structures": [{"binding": "Its Co is bonded to 2 Mo of the surface; its N is bonded to 3 Mo of the surface; 1 of its O is bonded to 2 Mo of the surface; 2 of its C are each bonded to 3 Mo of the surface; 2 of its O are each bonded to 1 Mo of the surface.", "closest_bonds": ["adsorbate Co (which had bonds to 3 C and 1 N) to surface Mo, 2.56 Å", "adsorbate N (which had bonds to 1 Co and 1 O) to surface Mo, 2.02 Å"], "energy_from_the_same_zero_eV": -5.93}, {"binding": "Its Co is bonded to 3 Mo of the surface; its N is bonded to 3 Mo of the surface; 2 of its O are each bonded to 2 Mo of the surface; 2 of its C are each bonded to 3 Mo of the surface; 1 of its O is bonded to 1 Mo of the surface.", "closest_bonds": ["adsorbate Co (which had bonds to 3 C and 1 N) to surface Mo, 2.53 Å", "adsorbate N (which had bonds to 1 Co and 1 O) to surface Mo, 2.05 Å"], "energy_from_the_same_zero_eV": -5.91}, {"binding": "3 of its C are each bonded to 3 Mo of the surface; its Co is bonded to 1 Mo of the surface; 3 of its O are each bonded to 2 Mo of the surface.", "closest_bonds": ["adsorbate C (which had bonds to 1 Co and 1 O) to surface Mo, 2.06 Å", "adsorbate Co (which had bonds to 3 C and 1 N) to surface Mo, 2.58 Å"], "energy_from_the_same_zero_eV": -5.12}], "structure": {"about": "In Å, from the slab's nearest atom, with z along the outward normal.", "cell_ang": [[10.891, 0.0, 0.0], [-3.63, 10.268, 0.0], [0.0, 0.0, 28.0]], "adsorbate": ["Co 2.74 -1.94 1.97", "C 2.98 -2.13 3.70", "O 3.18 -2.29 4.82", "C 2.65 -3.67 1.36", "O 3.07 -4.87 1.70", "C 4.34 -1.27 1.36", "O 5.62 -1.27 1.70", "N 1.27 -0.90 1.41", "O 0.28 -0.20 2.03"], "nearest_atoms_of_the_slab": ["Mo 0.00 0.00 0.00", "Mo 2.83 -0.06 0.15", "Mo 1.00 -2.65 0.15", "Mo 1.85 -5.21 -0.07", "Mo 5.53 -0.01 -0.07", "Mo 3.80 -2.69 -0.23", "Mo 6.47 -2.60 0.06", "Mo 4.61 -5.23 0.06", "Mo 2.79 -7.76 -0.09", "Mo 8.25 -0.04 -0.09", "Mo 2.76 -3.94 -2.25", "Mo 4.63 -1.29 -2.25", "Mo 1.88 -1.33 -2.16", "Mo -1.74 -2.62 -0.09", "Mo 1.89 2.52 -0.09"]}}, "as_the_other_functionals_relaxed_it": {"rev-vdW-DF2": {"lattice_longer_by_percent": 0.1, "bond_from_its_Co_to_Mo_ang": 2.57}, "vdW-DF2": {"lattice_longer_by_percent": 2.7, "binding": "Its Co is bonded to 3 Mo of the surface; 1 of its O is bonded to 1 Mo of the surface; its N is bonded to 3 Mo of the surface; 2 of its C are each bonded to 3 Mo of the surface; 2 of its O are each bonded to 2 Mo of the surface.", "bond_from_its_Co_to_Mo_ang": 2.66}}, "orbital_levels_from_the_vacuum_eV": {"about": "An empty level within 1.2 eV of the vacuum is left out.", "r²SCAN+rVV10": {"free_adsorbate": {"highest_filled": -6.6, "lowest_empty": -3.25}}}, "runs_below": "They are those on the slab with its adsorbate, and any that ran out of memory. The references' had like inputs, and are left out with their warnings. The first steps were stopped after six on purpose, which the DFT code can call a failure.", "run_times": ["relaxations with a learned potential, and not DFT (73 atoms): 39 s on one shared H100.", "search for poses with the learned potential PET-MAD-S 1.6.0 and D3 (73 atoms): 728 s on 16 vCPUs (Intel Xeon).", "r²SCAN+rVV10 first steps from several poses in the DFT code, 3 runs (73 atoms): 1,254 to 4,553 s each on 8 vCPUs (AMD EPYC, Intel Xeon).", "r²SCAN+rVV10 relaxation, 4 runs (73 atoms): 478 to 1,218 s each on 8 vCPUs (AMD EPYC, Intel Xeon).", "r²SCAN+rVV10 single point, 2 runs (73 atoms): 1,146 to 1,724 s each on 16 vCPUs (AMD EPYC, Intel Xeon).", "r²SCAN+rVV10 single point, 3 runs (73 atoms): 913 to 1,209 s each on 8 vCPUs (Intel Xeon).", "run in the DFT code that needed more memory: 310 s on 8 vCPUs (AMD EPYC).", "rev-vdW-DF2 relaxation (73 atoms): 900 s on 8 vCPUs (Intel Xeon).", "rev-vdW-DF2 single point (73 atoms): 281 s on 8 vCPUs (Intel Xeon).", "vdW-DF2 relaxation (73 atoms): 1,975 s on 8 vCPUs (Intel Xeon).", "vdW-DF2 single point (73 atoms): 68 s on 16 vCPUs (Intel Xeon)."]}